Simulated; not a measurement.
{"formula": "Sc6Si2Bi", "space_group": "Immm", "property": "orbital make-up of the electronic states", "method": {"name": "r²SCAN, with Löwdin's projections of the states", "program": "our DFT code", "known_error": "In our tests on 61 crystals, our DFT code and VASP agreed within 0.05 eV on a centre and 1 point on a share nine times in ten, but another choice of orbitals often changes a share by 10 to 60% of itself, and typically moves a centre by 0.1 eV, or by 0.3 for an early metal's d and 0.7 for a metal's p."}, "notes": ["Our DFT code projects the states on free atoms' orbitals, made orthogonal by Löwdin's method, and our own script averages over energy, so counts and shares are approximate.", "A shell's centre is the mean energy of the middle 80% of its filled states, over all its element's atoms, and its marks are the means around their 10% and 90% points. Its count includes its share of the bonds, so a formally empty shell has one too.", "Energies are from the Fermi level, and states are counted down to −17 eV. A shell may have gaps between its marks, so its centre is a mean and needn't be a level. Weight in a distant band can pull a mark far out, and the centre too.", "Densities of states are of both spins, and are converged to about 5%, except beside narrow peaks and in dips. Those at the Fermi level are averaged over about 0.1 eV, so beside a steep edge they take in its tail.", "The rest of the states lies in shells that aren't named, such as most elements' outer s, or in no orbital, as between the atoms. Most metals' empty p shells aren't projected on, so their neighbours' counts and shares take in part of that weight.", "The d shell of Sc is wide enough to take in part of the neighbours' states, so its weight in the filled states and at the Fermi level can be too high.", "These states are calculated without spin–orbit coupling, which would split Bi 6p.", "The remaining notes are on the crystal's structure and ground state.", "r²SCAN can give a metal moments that are too large, or that the real one lacks, and can choose the wrong order."], "values": {"filled_shells": {"Sc 3d": {"electrons_per_atom": 1.9, "centre_eV": -1.46, "lower_mark_eV": -4.6, "upper_mark_eV": -0.2}, "Si 3p": {"electrons_per_atom": 3.3, "centre_eV": -2.98, "lower_mark_eV": -5.6, "upper_mark_eV": -1.4}, "Bi 6s": {"electrons_per_atom": 1.6, "centre_eV": -11.89, "lower_mark_eV": -12.1, "upper_mark_eV": -9.7}, "Bi 6p": {"electrons_per_atom": 3.9, "centre_eV": -3.51, "lower_mark_eV": -4.9, "upper_mark_eV": -2.0}}, "states_at_the_fermi_level_per_eV_per_atom": 0.67, "mean_states_per_eV_per_atom_in_ranges_from_the_fermi_level": {"−1.5 to 0 eV": 0.68, "−0.3 to 0 eV": 0.7, "0 to 0.3 eV": 0.72, "0 to 1.5 eV": 1.0}, "shares_at_the_fermi_level_percent": {"Sc 3d": 84, "Si 3p": 4, "Bi 6p": 1, "the rest": 11}, "states_at_the_fermi_level_per_eV_per_atom_of_its_element": {"Sc 3d": 0.85, "Si 3p": 0.11, "Bi 6s": 0.007, "Bi 6p": 0.079}}, "structure": {"cell": {"a": 8.705, "b": 8.93, "c": 10.01}, "sites": [["Sc", "8l", 0, 0.2903, 0.2431], ["Sc", "8m", 0.2016, 0, 0.1784], ["Sc", "8n", 0.2853, 0.3053, 0], ["Si", "4g", 0, 0.1355, 0], ["Si", "4i", 0, 0, 0.3803], ["Bi", "2b", 0, 0.5, 0.5], ["Bi", "2d", 0.5, 0, 0.5]], "relaxed_in": "r²SCAN", "starting_structure": "a calculated one from the Alexandria database"}, "ground_state": {"method": "r²SCAN", "program": "our DFT code", "energy_above_hull_meV_per_atom": 85, "magnetic_order": "antiferromagnetic"}, "notes_on_the_results": {"notes": ["Within 1.5 eV of the Fermi level the density of states, per eV and atom and averaged over about 0.1 eV, is highest (1.21) at +0.95 eV. Within 1.5 eV of the Fermi level it is lowest (0.45) at the lower end of that range."]}, "run_times": {"this_property": ["Our DFT code, r²SCAN single point with density of states (36 atoms, 4×4×4 k-mesh, 448-point k-mesh for the density of states, spin-polarised): 5.6 min on 16 vCPUs (AMD EPYC)."]}}